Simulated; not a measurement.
{"formula": "GeS", "space_group": "P2_1/m", "property": "point defect", "of": {"defect": "Cl on S's site"}, "method": {"name": "r²SCAN+rVV10 supercell at one k-point, searched from several starting structures in PBEsol, corrected for its size, and set against HSE06's band edges", "program": "VASP 6.6.1, with our DFT code for the band edges and the permittivity, and pydefect 0.10.1 for the correction"}, "notes": ["Charges from +1 to −1 were calculated, in a supercell of 48 atoms whose images lie 10.6 Å apart. There, at one mean-value k-point, away from Γ, VASP relaxed twelve defect structures with PBEsol, and then, with r²SCAN+rVV10, the best at each charge that the defect held. A relaxation stops, often at its first step in the second functional, once it is predicted to gain under 4 meV more in the first or 8 meV in the second, and that gain is counted. One that runs out of steps may have up to 50 meV left. The size correction (after Kumagai and Oba) uses a static permittivity of 10 to 40 by axis.", "Cl₂ is taken as no richer than at 1000 K and 1 bar, and all else is at 0 K.", "Only the nearest neighbours are listed, so longer bonds may be left out."], "caution": "Some of these results are doubtful; see the notes after them.", "values": {"host_band_gap_eV": 0.47, "stable_charges": [1, 0], "transition_levels": [{"charges": "+1/0", "above_valence_band_eV": 0.46, "below_conduction_band_eV": 0.01, "kind": "shallow donor"}], "formation_energy_with_fermi_level_at_valence_band_top_eV": {"+1": 0.58, "0": 1.04, "-1": 1.73}, "formation_energy_with_fermi_level_in_mid_gap_eV": 0.81, "growth_for_these_energies": {"favours_the_defect": "most", "chemical_potentials_from_elements_at_0_K_eV": {"Cl": -1.44, "S": -0.6}, "in_equilibrium_with": ["the phases into which the crystal would decompose, in its place", "elemental Ge", "solid GeS₂ from the Materials Project", "solid GeCl₄ from the Materials Project"]}}, "structure": {"cell": {"a": 4.495, "b": 3.636, "c": 5.639, "beta": 110.66}, "sites": [["Ge", "2e", 0.2421, 0.25, 0.389], ["S", "2e", 0.1326, 0.25, 0.7771]], "relaxed_in": "r²SCAN+rVV10", "starting_structure": "a calculated one from the Alexandria database"}, "ground_state": {"method": "r²SCAN+rVV10", "program": "our DFT code", "energy_above_hull_meV_per_atom": 50, "magnetic_order": "none"}, "notes_on_the_results": {"notes": ["The perfect crystal gains by a distortion that a defect or a carrier set off in another calculation, so it is probably unstable at 0 K, and these numbers are for the undistorted form.", "Aligned by the mean electrostatic potential, HSE06's valence-band top lies 0.11 eV below r²SCAN+rVV10's, and its conduction-band bottom 0.18 eV above r²SCAN+rVV10's, whose gap is 0.18 eV with the supercell's settings. Unless it is said below, a deep level stays put while those edges move, so its depth changes by that edge's shift.", "The level (+1/0) is shallow: no deeper state of its electron was found by a search that began in PBEsol, and a hydrogen-like model with a calculated band mass of 0.21 free-electron masses binds it by under 0.01 eV. No negative state was found to be stable in the gap (though the crossing (+1/−1) lies only 0.11 eV inside the conduction band).", "At a charge of +1, it has 3 Ge at 2.54 to 3.06 Å, where S had 3 Ge at 2.42 Å.", "At a charge of −1 it or the atoms near it can rearrange, but the best such structure that was found misses being stable by 0.23 eV where it comes nearest: it has 2 Ge at 2.36 to 2.86 Å, where S had 3 Ge at 2.42 Å (of which 2 Ge are now 3.22 to 3.55 Å away), and lies 0.8 Å off the site, and 2 Ge atoms have moved 0.8 Å off their sites.", "These energies put the crystal 50 meV per atom above its competing phases of other formulas, so it is taken as level with them, which narrows the chemical potentials' range or fixes them.", "The remaining notes are on the crystal's structure and ground state.", "Another structure of this formula, a measured one (COD 2107064) in space group Pnma, whose strongest bonds, judged by their lengths, form layers, lies 30 meV per atom below the crystal.", "In r²SCAN+rVV10, a gap as narrow as this crystal's is often half the real one, or less."], "on_the_method": {"known_error": "Twenty donors' levels were 0.15 eV from measured ones on average, but the seven deeper than 0.1 eV were 0.4 off and the worst 1.4; formation energies were 0.5 eV off for Schottky and Frenkel pairs, nearly all in halides, and a like calculation of neutral oxygen vacancies was 0.8 eV off."}}, "run_times": {"this_property": ["Our DFT code, r²SCAN single point, 2 runs (4 atoms): 4 s (96 k-points) and 8 s (420 k-points) on 4 vCPUs (AMD EPYC).", "Our DFT code, r²SCAN single point with band energies, 4 runs (4 atoms, 270 k-points): from 5 s (bands at 20 k-points) to 10 s (bands at 390 k-points) on 4 vCPUs (AMD EPYC), summing to 29 s.", "Our DFT code, HSE06 single point with band energies, 3 runs (4 atoms, 180 k-points): from 54 s (bands at 5 k-points) to 69 s (bands at 10 k-points) on 16 vCPUs (AMD EPYC), summing to 3.0 min.", "Our DFT code, r²SCAN single point with band energies (4 atoms, 200 k-points, bands at 4 k-points): 6 s on 4 vCPUs (AMD EPYC).", "Our DFT code, r²SCAN DFPT Γ-point phonons, permittivity and Born charges with their ground state (4 atoms, 420 k-points, further k-points of its own for the field's response): 32 s on 16 vCPUs (AMD EPYC).", "pydefect, finite-size charge corrections, 17 runs: 2 s each on 4 vCPUs (Intel Xeon), summing to 34 s.", "Its runs, timed or not, include those on the perfect crystal, and any on an element, but not those behind its hull of competing phases."]}}